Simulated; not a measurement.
{"formula": "YAgAu4", "space_group": "P6/mmm", "property": "orbital make-up of the electronic states", "method": {"name": "r²SCAN, with Löwdin's projections of the states", "program": "our DFT code", "known_error": "In our tests on 61 crystals, our DFT code and VASP agreed within 0.05 eV on a centre and 1 point on a share nine times in ten, but another choice of orbitals often changes a share by 10 to 60% of itself, and typically moves a centre by 0.1 eV, or by 0.3 for an early metal's d and 0.7 for a metal's p."}, "notes": ["Our DFT code projects the states on free atoms' orbitals, made orthogonal by Löwdin's method, and our own script averages over energy, so counts and shares are approximate.", "A shell's centre is the mean energy of the middle 80% of its filled states, over all its element's atoms, and its marks are the means around their 10% and 90% points. Its count includes its share of the bonds, so a formally empty shell has one too.", "Energies are from the Fermi level, and states are counted down to −12 eV, or −17 for Y 4d. A shell may have gaps between its marks, so its centre is a mean and needn't be a level. Weight in a distant band can pull a mark far out, and the centre too.", "Densities of states are of both spins, and are converged to about 5%, except beside narrow peaks and in dips. Those at the Fermi level are averaged over about 0.1 eV, so beside a steep edge they take in its tail.", "The d shell of Y is wide enough to take in part of the neighbours' states, so its weight in the filled states and at the Fermi level can be too high.", "These states are calculated without spin–orbit coupling, which would split Au 5d."], "caution": "Some of these results are doubtful; see the notes after them.", "values": {"filled_shells": {"Y 4d": {"electrons_per_atom": 2.1, "centre_eV": -3.08, "lower_mark_eV": -6.3, "upper_mark_eV": -0.3}, "Ag 4d": {"electrons_per_atom": 9.8, "centre_eV": -4.6, "lower_mark_eV": -6.0, "upper_mark_eV": -3.3}, "Au 5d": {"electrons_per_atom": 9.7, "centre_eV": -4.42, "lower_mark_eV": -6.0, "upper_mark_eV": -2.6}}, "states_at_the_fermi_level_per_eV_per_atom": 0.37, "mean_states_per_eV_per_atom_in_ranges_from_the_fermi_level": {"−1.5 to 0 eV": 0.37, "−0.3 to 0 eV": 0.39, "0 to 0.3 eV": 0.36, "0 to 1.5 eV": 0.39}, "shares_at_the_fermi_level_percent": {"Y 4d": 33, "Au 5d": 15, "Ag 4d": 2, "the rest": 50}, "states_at_the_fermi_level_per_eV_per_atom_of_its_element": {"Y 4d": 0.73, "Ag 4d": 0.055, "Au 5d": 0.083}}, "structure": {"cell": {"a": 4.699, "c": 6.183}, "sites": [["Y", "1a", 0, 0, 0], ["Ag", "1b", 0, 0, 0.5], ["Au", "4h", "1/3", "2/3", 0.2625]], "relaxed_in": "r²SCAN", "starting_structure": "a calculated one from the Alexandria database"}, "ground_state": {"method": "r²SCAN", "program": "our DFT code", "energy_above_hull_meV_per_atom": 74, "magnetic_order": "none"}, "notes_on_the_results": {"notes": ["Within 1.5 eV of the Fermi level the density of states, per eV and atom and averaged over about 0.1 eV, is highest (0.54) at +1.40 eV. Within 1.5 eV of the Fermi level it is lowest (0.30) at +0.40 eV.", "The rest of the states lies in shells that aren't named, such as most elements' outer s, or in no orbital, as between the atoms. At the Fermi level it is so large that the named shells are a poor description. Most metals' empty p shells aren't projected on, so their neighbours' counts and shares take in part of that weight."]}, "run_times": {"this_property": ["Our DFT code, r²SCAN single point with density of states (6 atoms, 486 k-points, 2,816-point k-mesh for the density of states): 22 s on 4 vCPUs (AMD EPYC)."]}}